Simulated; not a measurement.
{"formula": "NaInTe2", "space_group": "I4/mcm", "property": "an insulator's band gap by Slater's half-occupation idea, a semilocal stand-in for GW", "method": {"name": "the DFT-1/2 method, starting from the crystal as relaxed in r²SCAN+rVV10", "program": "VASP 6.6.1; Quantum ESPRESSO 7.5 for the free atoms' tabulated potentials", "run_in": "PBEsol-1/2", "in_general": "Ferreira, Marques and Teles's method (2008) adds to PBEsol the change in an atom's potential on losing half an electron, cut off to give the widest gap. It is self-consistent, without spin–orbit coupling. Against Tran and Blaha's measured gaps (2017), ours average 0.3 eV too wide for 32 semiconductors (at worst 1.0), and too narrow for five wide-gap oxides (0.5), seven wide-gap halides (1.0), and copper(I) oxide and halides (0.9). Quantum ESPRESSO's atomic code gives that change in the potential, and VASP the levels. Our own scripts trim the change, add it to the PAW data, choose the shells and radii, and find the band edges.", "caveats": ["Its base functional and its rule for d shells were kept here partly because the alternatives overshot measured gaps further, and this crystal may have been among those compared."]}, "structure": {"cell": {"a": 8.279, "c": 7.198}, "sites": [["Na", "4a", 0, 0, 0.25], ["In", "4b", 0, 0.5, 0.25], ["Te", "8h", 0.1855, 0.6855, 0]], "relaxed_in": "r²SCAN+rVV10", "starting_structure": "a measured one from the Crystallography Open Database"}, "values": {"band_gap_in_PBEsol-1/2_in_eV": 1.49, "excess_of_the_least_direct_gap_over_the_band_gap_in_PBEsol-1/2_in_eV": 0.12}, "notes_on_the_results": {"notes": ["Band gap in PBEsol-1/2, by VASP, on the structure that r²SCAN+rVV10 gave: 1.49 eV, indirect, from a point near k = (0.17, 0.17, 0) to the zone-boundary point k = (1, 0, 0). The least direct gap is 1.61 eV, at the zone-boundary point k = (1, 0, 0). Here k is in the reciprocal axes of the conventional cell.", "In plain PBEsol, the valence top's projection on the atoms' orbitals is 95% Te p. Half an electron was taken from Te 5p.", "The radius was scanned on a coarser k-mesh, where plain PBEsol gives a gap of 0.59 eV. With Te 5p's potential cut off at 1.81, 2.12 and 2.47 Å, the gap is 1.38, 1.49 and 1.33 eV, so 2.08 Å was taken, at the peak of a curve through those.", "With the correction, the projection is 96% Te p at the valence top, and 65% In s and 27% Te p at the conduction bottom.", "Band gap in r²SCAN+rVV10 itself, by our DFT code in the ground state: 0.96 eV, indirect, from a point near k = (0.19, 0.19, 0) to the zone-boundary point k = (1, 0, 0)."]}, "run_times": {"this_calculation": ["VASP, PBEsol-1/2 ground state and band-edge search, with the coarser runs that choose the correction (8 atoms, 72 k-points): 1.9 min on 16 vCPUs (AMD EPYC)."]}}